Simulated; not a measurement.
{"fragment": "TiF2", "formula": "TiF2", "face": "C54-TiSi₂(131)", "about": "Part of a network of reactions for the thermal atomic layer deposition of TiSi2 on itself. The slab was cut from the crystal at rev-vdW-DF2's lattice (a = 4.805, b = 8.267, c = 8.541 Å), and is 7.5 Å thick, with its lowest 50% of atoms held and Si and Ti outermost. In rev-vdW-DF2 its surface energy is 10% above that of the lowest face that was tried, (111), at chemical potentials midway between those of the film's equilibria with its two neighbouring solids. In rev-vdW-DF2's tests of this slab with Cl, CO and an adatom, a finer k-mesh than the energies' moved an energy of adsorption by up to 0.01 eV (0.8%), a wider cell (where the site was the same) by 0.008 eV (0.5%), and more held layers by 0.01 eV (0.7%), where the percentages are of those energies' mean size. By rev-vdW-DF2's static energies this ending would take up more Si even at the film's Si-poor limit, so a lone fragment here binds to a face that would probably be partly covered. The film is taken to be this form of the crystal, though it may grow in another, or be amorphous.", "method": "Plane-wave PAW DFT. rev-vdW-DF2 made the structures and vibrations, from starts that learned potentials proposed, and r²SCAN+rVV10, optB88-vdW and RPBE are single points on those structures. optB88-vdW is close kin to rev-vdW-DF2, so their agreement shows little, and RPBE has no dispersion, so it binds large fragments too weakly. A star marks what is adsorbed. Each fragment is alone in its cell on a clean face, where a film that grows is crowded and rough. Energies are electronic, with no zero-point energy unless they say so. The slab is Ti24Si48, with its lowest 36 atoms held, in a cell of 1.11 nm² by 22.5 Å, with a dipole correction. Its k-mesh is 2×2 shifted for structures and 3×3 shifted for energies, which are extrapolated from a Gaussian smearing of 0.2 eV. Each energy had a search for lower electronic states. rev-vdW-DF2's also tested for a magnet, and the other methods have spin only where it found one. Free molecules and solids were relaxed in rev-vdW-DF2 too, in cells and meshes of their own, and each method has one cutoff for them and the slab. Atoms count as bonded within 1.22 times the sum of their covalent radii plus 0.1 Å, and hollows of different stacking aren't told apart. Wavenumbers are with the slab held still, so by the reduced mass the stretch of a bond to one of its atoms is too low, by up to about half where that atom is much the lighter.", "search": "The learned potential PET-MAD relaxed 112 starts, which were made by docking it at random sites. It then tried 64 changes to the lowest. Another learned potential relaxed 144 more starts. DFT relaxed 3 of the proposed structures.", "known_errors": ["Against 9 binding energies of H, O and small molecules on Ru, Rh and Ir, derived from measurements, the mean absolute error was 0.33 eV (29% of the mean size) in rev-vdW-DF2, 0.49 (43%) in r²SCAN+rVV10, 0.33 (29%) in optB88-vdW and 0.29 (25%) in RPBE. In rev-vdW-DF2, all of them were too strong. RPBE's error is mostly that of NH₃ and two alkanes, which it binds too weakly or not at all. In rev-vdW-DF2, 7 differences between them of over 0.2 eV (0.61 on average) were 25% off, and 100% had the right sign. So rev-vdW-DF2 missed our pass mark (0.2 eV and 25%, with differences under 50% off and 85% right in sign). Trends between faces are barely tested. No measured case had a halogen, a precursor or a large ligand, or was on Mo or a compound.", "In all 26 whole reactions that were checked against tabulated enthalpies (of metal halides, carbonyls and RuO₄), all four methods put the way from the gaseous precursor to the film too far uphill, by a mean 1.6 to 1.9 eV a molecule (47% to 57% of the mean size). Their spread doesn't show this error, and how it's shared among the steps is unknown.", "A random 75 early fragments were searched again, about three times as hard and from another seed. In rev-vdW-DF2 that found a state over 0.1 eV lower (3% of a mean formation energy) in 6 of them, by at most 0.8 eV. The larger ones among them had had about 50 to 65 starts on PET-MAD, where later ones have 112."], "formation_energy_eV": {"reaction": "Ti(solid) + 2 HF(g) → TiF2* + H2(g)", "rev-vdW-DF2": -5.19, "r²SCAN+rVV10": -5.55, "optB88-vdW": -5.39, "RPBE": -4.62, "range": "0.93 eV, 18% of their mean size (0.36 eV without RPBE)", "signs": "agree"}, "in_rev-vdW-DF2": {"bonded": "Ti to 3 Si and 2 Ti; F to 1 Ti (×2)", "bonds_to_the_slab_Å": {"Ti1–Si(s)": [2.5, 2.55, 2.76], "Ti1–Ti(s)": [2.85, 2.89], "F2–Ti(s)": [2.04], "F3–Ti(s)": [2.03]}, "own_bonds_Å": {"Ti1–F2": 1.96, "Ti1–F3": 1.95}, "bader_charge_e": -0.05, "bader_charges_e": {"Ti1": 1.42, "F2": -0.74, "F3": -0.74}, "work_function_eV": {"clean": 4.38, "with_it": 4.33}, "d_band_centre_of_the_bonded_atoms_when_clean_eV": 0.95, "largest_move_of_a_slab_atom_Å": 0.15, "wavenumbers_cm-1": "129 136 156 186 232 302 304 450 500", "poses_and_their_eV_above_it_on_the_structures_mesh": [["Ti to 3 Si and 2 Ti; F to 1 Ti (×2)", 0.0], ["Ti to 2 Si and 3 Ti; F to 1 Ti (×2)", 0.28]], "structure_Å": "Ti1 0.00 0.00 1.43; F2 -1.05 -1.55 1.98; F3 1.75 0.66 1.99; Si(s) 0.84 -1.01 -0.69; Si(s) -1.91 0.25 -0.55; Si(s) -0.32 2.12 0.05; Ti(s) -1.34 -2.16 0.06; Ti(s) 2.30 0.98 0.07"}, "run_times": ["a search for a fragment's poses with the learned potential PET-MAD (75 atoms): 423 s on 16 vCPUs (Intel Xeon).", "relaxations with a learned potential, and not DFT (75 atoms): 17 s on one shared H100.", "rev-vdW-DF2 relaxation of a slab, 4 runs (72 to 75 atoms): 31 to 229 s each on 16 vCPUs (AMD EPYC).", "rev-vdW-DF2 single point on a slab, with a search for lower electronic states, 3 runs (72 to 75 atoms): 17 to 181 s each on 16 vCPUs (AMD EPYC, Intel Xeon).", "r²SCAN+rVV10 single point on a slab, with a search for lower electronic states, 2 runs (72 to 75 atoms): 84 to 97 s each on 16 vCPUs (AMD EPYC).", "optB88-vdW single point on a slab, with a search for lower electronic states, 2 runs (72 to 75 atoms): 29 to 41 s each on 16 vCPUs (AMD EPYC).", "RPBE single point on a slab, with a search for lower electronic states, 2 runs (72 to 75 atoms): 29 to 38 s each on 16 vCPUs (AMD EPYC, Intel Xeon).", "rev-vdW-DF2 force constants of an adsorbate by finite differences in the DFT code (75 atoms): 244 s on 16 vCPUs (AMD EPYC)."]}